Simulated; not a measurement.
{"formula": "CoSb2S2O4F12", "space_group": "P-1", "property": "refractive index and optical absorption", "method": {"name": "r²SCAN+U+rVV10 by independent particles, moved to HSE06's gap, without excitons, local fields, phonons or spin–orbit coupling", "program": "dft", "known_error": "We have no test on magnets, and in our tests on 54 other crystals with direct gaps over 1.2 eV, it missed the refractive index measured below the gap by 3% on average."}, "notes": ["In a magnet one shift for all transitions is crude, and those within an ion's own shell, which colour many such crystals, are missing. Local fields would lower the index and the absorption most for light polarised perpendicular to its chains. If p, d or f levels of Sb form a band edge, spin–orbit coupling mixes them, which can brighten a weak or forbidden transition, though not one that parity forbids, and can shrink the spread between polarisations.", "The onsets share the error of HSE06's gap. In our tests on 44 magnetic insulators of 3d metals, HSE06 missed the measured gap, mostly an edge of absorption, by 0.7 eV on average, and was usually too wide.", "Coordinates of k are in the reciprocal axes of the conventional cell.", "The remaining notes are on the crystal's structure and ground state.", "In our tests on five chlorides and bromides, the gap in r²SCAN with a U was up to 1.5 eV too narrow. We have tested no fluoride, whose gap may be several eV too narrow.", "r²SCAN+U+rVV10 can choose the wrong magnetic order, or give one to a crystal that really has none."], "caution": "Some of these results are doubtful; see the notes after them.", "values": {"refractive_index_at_long_wavelengths": 1.55, "electronic_permittivity": 2.41, "refractive_index_at_589_nm": 1.57, "refractive_index_at_589_nm_by_polarisation": {"at 44° from c": 1.51, "at 43° from b": 1.54, "at 47° from a": 1.66}, "birefringence_at_long_wavelengths": 0.139, "birefringence_at_589_nm": 0.15, "abbe_number": 39, "onset_of_direct_absorption_at_1_per_μm_eV": 4.39, "onset_above_band_gap_eV": 0.01, "onset_of_direct_absorption_at_10_per_μm_eV": 4.51, "direct_absorption_at_589_nm_per_μm": 0, "efficiency_of_an_ideal_solar_cell_0.5_μm_thick_by_direct_absorption_percent": 0.0}, "structure": {"cell": {"a": 4.913, "b": 7.674, "c": 8.28, "alpha": 97.99, "beta": 90.69, "gamma": 97.92}, "sites": [["Co", "1a", 0, 0, 0], ["Sb", "2i", 0.4656, 0.7628, 0.2372], ["S", "2i", -0.0266, 0.6781, 0.7018], ["O", "2i", 0.1055, 0.7928, 0.8457], ["O", "2i", 0.2957, 0.2892, 0.3421], ["F", "2i", 0.1957, 0.9133, 0.1896], ["F", "2i", 0.2639, 0.7022, 0.4169], ["F", "2i", 0.2575, 0.5743, 0.0999], ["F", "2i", 0.264, 0.3804, 0.7341], ["F", "2i", 0.3274, 0.0395, 0.6395], ["F", "2i", 0.3522, 0.1632, 0.9553]], "relaxed_in": "r²SCAN+U+rVV10 (U = 2.3 eV on Co)", "starting_structure": "a measured one from the Crystallography Open Database"}, "ground_state": {"method": "r²SCAN+U+rVV10", "program": "dft", "energy_above_hull_meV_per_atom": 20, "magnetic_order": "ferromagnetic", "kind_of_order_is_decided_in_this_method": false}, "notes_on_the_results": {"notes": ["Every transition is moved up by 0.97 eV, which makes the least direct gap 4.39 eV, as in HSE06. That is also its band gap, to within 0.02 eV.", "The transition across r²SCAN+U+rVV10's least direct gap, at a point near k = (0.07, 0.28, −0.08), is weak: its Kane energy 2|p|²/m is 0.17 eV, as a mean over polarisations. The first transition at that point whose mean Kane energy is 1 eV or more lies 2.01 eV higher.", "Some polarisation reaches 1 per μm at 4.39 eV, but from 4.75 to 4.99 eV none does, and only at 5.78 eV do they all.", "Up to 11 eV, the mean ε₂, smoothed, has 5 peaks, of which the lowest in energy and the most prominent are 0.55 at 4.5 eV, 0.32 at 5.2 eV, 2.0 at 6.4 eV and 1.4 at 9.6 eV.", "A weaker band lies below the main absorption, and the onset at 1 per μm may be either's.", "The remaining notes are on the crystal's structure and ground state.", "Its volume ends 7% smaller than in the measured structure from which it began. The calculation leaves out thermal and zero-point expansion.", "The magnetic order is undecided, since the lowest states are too close to rank with confidence."]}, "run_times": {"this_property": ["HSE06 single point with band energies (21 atoms, 20 k-points, bands at 5 k-points, spin-polarised): 3.9 min on 16 vCPUs (AMD EPYC).", "r²SCAN+U+rVV10 single point with independent-particle optics, 2 runs (21 atoms, 160 k-points, spin-polarised): 2.3 min (1 k-point for the optics, 39 empty bands) and 37 min (70 empty bands) on 16 vCPUs (Intel Xeon).", "Together these used 12 vCPU-hours."]}}